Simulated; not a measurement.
{"property": "core-level binding energies and their shifts (XPS)", "surface": "bare CoSi₂(111), ending in a Si–Co–Si trilayer", "species": "SiMe2Cl2 (dichlorodimethylsilane), after a reaction on the surface. It is split into C2H6ClSi (bonded to the surface's Co) and Cl (bonded to the surface's Co and Si). Within the adsorbate 1 Si–Cl bond opened.", "structure_from": "r²SCAN+rVV10 in our DFT code relaxed it, after a search with a learned potential. That search was for the whole adsorbate and met this product on the way, so other products may lie lower, and the barrier to it wasn't calculated. In that functional it lies at -1.22 eV from the clean slab and the free adsorbate.", "series": ["Core levels of the products of the adsorption of the methylchlorosilanes on bare CoSi₂(111), ending in a Si–Co–Si trilayer, changing the number of Cl", "Core levels of the products of the adsorption of SiMe2Cl2 on bare silicides and aluminides, changing the compound"], "slab": "The slab was cut from the bulk crystal, with 3 Si–Co–Si trilayers. The lowest is held at the bulk's places. Here its cell has 55 Si, 27 Co, 2 C, 6 H and 2 Cl in all, on 1.10 nm², which makes 0.91 of the added species per nm².", "definition": "A binding energy is the energy that takes one electron out of that atom's core shell, with the other electrons relaxed and the nuclei held, as in the main line of an X-ray photoelectron spectrum (XPS). It counts from the Fermi level. For a shift from a gas, the clean face's work function is added. A shift is this line less the other, so that a positive one is a higher binding energy. Its initial-state part is the change in the depth of the shell's Kohn–Sham level without a hole, and its final-state part is the rest, which is negative where the hole is better screened. Satellites, multiplets and vibrations are left out.", "method": "Plane-wave PAW DFT in VASP 6.6.1, in r²SCAN, RPBE and PBEsol, all on that one structure, with a cutoff of 450 eV, real-space projectors, Gaussian smearing of 0.15 eV, a shifted 3×3 mesh, and the Coulomb kernel cut off across the vacuum. The PAW files are Si_GW, Co, C, H and Cl_GW. Each energy is the difference of two self-consistent total energies, with and without the hole (ΔSCF). The hole is spherical and has no spin, and the rest of the core is frozen. The runs have no spin. The electron goes to the Fermi level. Our own classical correction, for a charge and its mirror image with the calculated dipole, takes out the repulsion of the hole's periodic images. Charges are Bader's, from critic2, and count the hole's own. They're only a rough guide to a shift, since a hole makes its atom's basin swell, and the border between two atoms of one element moves easily. So a species' gain of Bader electrons overstates what the hole draws from the slab, most of all where its atom is bonded to the surface. A bond here is a distance within about 0.4 Å of the sum of two covalent radii. For H that is 0.3 Å, so a line's fragment may be named without an H that bridges to the surface.", "scale": "The calculation gives only differences, so each functional is made to match one measured line of each element, which no shift depends on: Si 2p3/2 at 107.1 eV in SiH4 gas (our estimate from the 107.3 eV that Ozaki et al., 2016 give for Si 2p, which we take for the doublet's centre); Cl 2p3/2 at 207.39 eV in HCl gas (as given by Beach, 1985); C 1s at 290.84 eV in CH4 gas (as given by Wang and Chong, 2025); Co 2p3/2 at 778.06 eV from the Fermi level in CoTe₂ (as given by Shelke et al., 2025).", "known_errors": "Our lab check was on faces of metals, clean and with atoms or small molecules. r²SCAN missed 19 measured shifts of the substrate's own top atoms by 0.07 eV on average, or 20% of their mean size (RPBE by 0.06 eV and PBEsol by 0.06 eV), and by 0.1 at most, and had the right sign in 15 of the 15 of 0.2 eV or more. It missed 34 binding energies by 0.20 eV on average, or 0.05% (RPBE by 0.26 eV and PBEsol by 0.27 eV), and by 0.7 at most. In a change of those from one species or surface to another it missed by 0.29 eV, or 23% of the changes' mean size. That met our own marks. It had no case like this one, with such a species on this sort of substrate, so these values' errors may be larger. The scale of Co is set in a metallic crystal, and carries over to other materials less well. On such scales r²SCAN's binding energies of gases were off from measurements by -0.1 to +0.1 eV for Sn, -1.2 to -0.3 eV for Ti, -1.1 to -0.3 eV for Cr, +0.3 to +0.4 eV for Fe and +0.2 to +0.9 eV for Co (at most 0.3%), and no other element was tested. A distance between such a line and another element's has that error too, and shifts between like compounds should be surer. On the molecules by which we chose the PAW files, r²SCAN's shifts differed on average from those of all-electron PySCF, whose whole core relaxes, by 0.18 eV for Si (7%; 6 molecules; 0.11 eV in the final-state part alone), 0.09 eV for Cl (3%; 7 molecules; 0.03 eV in the final-state part alone), 0.05 eV for C (1%; 10 molecules; 0.03 eV in the final-state part alone) and 0.04 eV for Co (5%; 2 molecules; 0.17 eV in the final-state part alone). In tests on Al, Cu or Ru, a line moved by 0.02 eV on average and 0.07 at most with the holes twice as far apart, at the same coverage (6 holes, in PBEsol); by 0.01 eV on average and 0.02 at most with a finer k-mesh (6 holes, in PBEsol); by 0.04 eV on average and 0.14 at most with a cutoff of 600 eV and exact projectors (6 holes, in r²SCAN). At the top of a tall species the holes' distance moved one by 0.11 eV. No thicker slab of a metal was tested. No shift of a surface species from a free molecule was checked against measurements, and such a one also has the error of the face's vacuum level. The lines are for this coverage, and include the field of the species in the other cells. In three PBEsol tests outside metals, a quarter of the coverage moved a line by 0.14 to 0.37 eV, or 14 to 27% of the species' change to the vacuum level. A line also depends on its structure: bonds 0.02 Å shorter moved one molecule's Hf 4f by 0.22 eV.", "substrate": {"about": "Its own lines are of a hole in a supercell of 81 atoms of the bulk crystal, at the slab's calculated lattice. The scales' crystals have lattices of their own, so even a pure metal's line can differ a little from the one that sets its scale.", "binding_energy_eV": {"Co 2p3/2": {"r²SCAN": 778.54, "RPBE": 778.61, "PBEsol": 778.59}, "Si 2p3/2": {"r²SCAN": 99.39, "RPBE": 99.5, "PBEsol": 99.58}}, "clean_face's_work_function_eV": {"r²SCAN": 5.29, "RPBE": 5.06, "PBEsol": 5.2}, "work_function_with_the_species_in_r²SCAN_eV": 5.13}, "lines": [{"line": "Si 2p3/2", "atom": "Si1", "which_is": "Si in C2H6ClSi, bonded to 2 C and Cl, and to Co of the surface", "atoms_like_it_with_itself": 1, "bond_lengths_ang": {"C": [1.88, 1.88], "Cl": [2.12], "surface Co": [2.39]}, "height_over_the_clean_face's_outermost_heavy_atom_ang": 2.0, "binding_energy_eV": {"r²SCAN": 99.93, "RPBE": 99.98, "PBEsol": 100.03}, "shifts": [{"from": "the substrate's own line", "eV": {"r²SCAN": 0.54, "RPBE": 0.48, "PBEsol": 0.46}, "initial-state_part_in_r²SCAN_eV": -0.23, "final-state_part_in_r²SCAN_eV": 0.77}, {"from": "free SiMe2Cl2's Si bonded to 2 C and 2 Cl", "eV": {"r²SCAN": -2.84, "RPBE": -2.86, "PBEsol": -2.75}, "initial-state_part_in_r²SCAN_eV": -0.23, "final-state_part_in_r²SCAN_eV": -2.61}], "in_r²SCAN": {"bader_charge_without_and_with_the_hole_e": [2.12, 1.25], "species'_gain_of_bader_electrons_with_the_hole": 0.91, "correction_for_the_hole's_images_already_included_eV": -0.03}}, {"line": "Cl 2p3/2", "atom": "Cl2", "which_is": "Cl, bonded to Si and Co of the surface", "atoms_like_it_with_itself": 1, "bond_lengths_ang": {"surface Si": [2.17], "surface Co": [2.39]}, "height_over_the_clean_face's_outermost_heavy_atom_ang": 1.7, "binding_energy_eV": {"r²SCAN": 198.81, "RPBE": 198.84, "PBEsol": 198.9}, "shifts": [{"from": "free SiMe2Cl2's Cl bonded to Si", "eV": {"r²SCAN": -1.72, "RPBE": -1.84, "PBEsol": -1.71}, "initial-state_part_in_r²SCAN_eV": 1.44, "final-state_part_in_r²SCAN_eV": -3.16}], "in_r²SCAN": {"bader_charge_without_and_with_the_hole_e": [-0.67, -0.09], "species'_gain_of_bader_electrons_with_the_hole": 0.47, "correction_for_the_hole's_images_already_included_eV": -0.01}}, {"line": "C 1s", "atom": "C3", "which_is": "C in C2H6ClSi, bonded to 3 H and Si", "atoms_like_it_with_itself": 2, "bond_lengths_ang": {"H": [1.09, 1.09, 1.09], "Si": [1.88]}, "height_over_the_clean_face's_outermost_heavy_atom_ang": 2.8, "binding_energy_eV": {"r²SCAN": 283.04, "RPBE": 283.16, "PBEsol": 283.19}, "shifts": [{"from": "free SiMe2Cl2's C bonded to 3 H and Si", "eV": {"r²SCAN": -2.19, "RPBE": -2.26, "PBEsol": -2.17}, "initial-state_part_in_r²SCAN_eV": -0.06, "final-state_part_in_r²SCAN_eV": -2.13}], "in_r²SCAN": {"bader_charge_without_and_with_the_hole_e": [-0.74, -1.41], "species'_gain_of_bader_electrons_with_the_hole": 0.5, "range_of_the_like_atoms'_initial-state_shifts_from_this_one_eV": [0.0, 0.09], "correction_for_the_hole's_images_already_included_eV": -0.1}}, {"line": "Cl 2p3/2", "atom": "Cl4", "which_is": "Cl in C2H6ClSi, bonded to Si", "atoms_like_it_with_itself": 1, "bond_lengths_ang": {"Si": [2.12]}, "height_over_the_clean_face's_outermost_heavy_atom_ang": 2.7, "binding_energy_eV": {"r²SCAN": 198.22, "RPBE": 198.29, "PBEsol": 198.33}, "shifts": [{"from": "free SiMe2Cl2's Cl bonded to Si", "eV": {"r²SCAN": -2.31, "RPBE": -2.39, "PBEsol": -2.28}, "initial-state_part_in_r²SCAN_eV": 0.0, "final-state_part_in_r²SCAN_eV": -2.31}], "in_r²SCAN": {"bader_charge_without_and_with_the_hole_e": [-0.77, -0.05], "species'_gain_of_bader_electrons_with_the_hole": 0.51, "correction_for_the_hole's_images_already_included_eV": -0.08}}, {"line": "Co 2p3/2", "atom": "Co5", "which_is": "surface Co bonded to 7 Si, and to Cl of the species", "atoms_like_it_with_itself": 1, "bond_lengths_ang": {"Si": "2.26 to 2.39", "species Cl": [2.39]}, "height_over_the_clean_face's_outermost_heavy_atom_ang": -0.5, "binding_energy_eV": {"r²SCAN": 778.27, "RPBE": 778.32, "PBEsol": 778.33}, "shifts": [{"from": "the substrate's own line", "eV": {"r²SCAN": -0.27, "RPBE": -0.28, "PBEsol": -0.26}, "initial-state_part_in_r²SCAN_eV": -0.08, "final-state_part_in_r²SCAN_eV": -0.19}], "in_r²SCAN": {"bader_charge_without_and_with_the_hole_e": [-0.76, -0.52], "correction_for_the_hole's_images_already_included_eV": 0.0}}, {"line": "Si 2p3/2", "atom": "Si6", "which_is": "surface Si bonded to 3 Co and 3 Si, and to Cl of the species", "atoms_like_it_with_itself": 1, "bond_lengths_ang": {"Co": [2.21, 2.23, 2.35], "Si": [2.54, 2.6, 2.6], "species Cl": [2.17]}, "height_over_the_clean_face's_outermost_heavy_atom_ang": -0.1, "binding_energy_eV": {"r²SCAN": 99.51, "RPBE": 99.58, "PBEsol": 99.68}, "shifts": [{"from": "the substrate's own line", "eV": {"r²SCAN": 0.12, "RPBE": 0.08, "PBEsol": 0.1}, "initial-state_part_in_r²SCAN_eV": 0.24, "final-state_part_in_r²SCAN_eV": -0.12}], "in_r²SCAN": {"bader_charge_without_and_with_the_hole_e": [0.93, -0.01], "correction_for_the_hole's_images_already_included_eV": 0.0}}, {"line": "Co 2p3/2", "atom": "Co7", "which_is": "surface Co bonded to 7 Si, and to Si of the species", "atoms_like_it_with_itself": 1, "bond_lengths_ang": {"Si": "2.20 to 2.48", "species Si": [2.39]}, "height_over_the_clean_face's_outermost_heavy_atom_ang": -0.4, "binding_energy_eV": {"r²SCAN": 778.58, "RPBE": 778.61, "PBEsol": 778.6}, "shifts": [{"from": "the substrate's own line", "eV": {"r²SCAN": 0.04, "RPBE": 0.01, "PBEsol": 0.01}, "initial-state_part_in_r²SCAN_eV": 0.18, "final-state_part_in_r²SCAN_eV": -0.14}], "in_r²SCAN": {"bader_charge_without_and_with_the_hole_e": [-1.1, -0.8], "correction_for_the_hole's_images_already_included_eV": 0.0}}], "agreement_of_the_functionals": {"shifts_whose_sign_they_agree_on": 6, "shifts_whose_sign_they_disagree_on": 0, "other_shifts_within_0.1_eV_of_zero_in_one_or_more": 2, "their_mean_span": "0.07 eV, or 6% of the shifts' mean size"}, "clean_face's_top_atoms'_binding_energies_in_r²SCAN_eV": ["Si bonded to 3 Co and 3 Si, 0.0 Å deep: 98.54", "Co bonded to 7 Si, 0.7 Å deep: 778.24", "Si bonded to 4 Co and 3 Si, 1.4 Å deep: 99.23", "Si bonded to 4 Co, 2.9 Å deep: 99.33"], "structure": {"about": "In Å, with z along the outward normal. The atoms with lines are numbered, and the rest of the species and the slab's nearest atoms follow.", "cell_ang": [[11.259, 0.0, 0.0], [-5.629, 9.75, 0.0], [0.0, 0.0, 22.0]], "atoms": ["Si1 0.00 0.00 0.00", "Cl2 -4.69 -0.46 -0.32", "C3 -0.15 -1.66 0.86", "Cl4 1.86 0.72 0.74", "Co5 -3.76 0.02 -2.47", "Si6 -5.77 -1.14 -2.07", "Co7 -0.03 0.01 -2.39", "C -1.24 1.11 0.87", "H -2.26 0.90 0.53", "H -1.19 0.89 1.94", "H -1.06 2.17 0.73", "H 0.11 -1.51 1.91", "H 0.50 -2.43 0.45", "H -1.18 -2.03 0.81", "Si -1.87 -1.14 -2.03", "Co -5.69 -3.25 -2.71", "Co -7.56 -0.02 -2.77", "Si 1.88 -1.11 -2.04", "Si -0.03 2.23 -2.00", "Si -3.78 2.28 -2.01", "Si -1.91 1.08 -3.39", "Si -5.65 1.08 -3.41", "Si 1.81 1.08 -3.43", "Si -3.81 -2.16 -3.42", "Si -3.78 0.00 -4.86", "Si -0.04 -2.16 -3.43", "Si -0.05 0.00 -4.87", "Si -7.58 -2.22 -3.48", "Si -0.06 -4.35 -1.98", "Co 1.82 -3.25 -2.64"]}, "run_times": ["the ground state of a slab in VASP, in PBEsol and then RPBE and then r²SCAN (92 atoms): 1,702 s on 16 vCPUs (AMD EPYC).", "a core hole of a slab in VASP, in PBEsol and then RPBE and then r²SCAN, 7 runs (92 atoms): 1,111 to 2,291 s each on 16 vCPUs (AMD EPYC, Intel Xeon)."]}